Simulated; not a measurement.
{"formula": "K2ZnSn2Se6", "space_group": "P4/ncc", "property": "relaxed structure and ground state", "method": {"name": "r²SCAN", "program": "VASP 6.6.1", "in_general": "The crystal is relaxed with density functional theory in VASP, a plane-wave PAW code, using r²SCAN, a meta-GGA functional, with spin. DFT starts from a learned potential's guess (PET-MAD or PET-OMat) where that lies near the starting structure, and from the starting structure too where the guess goes far. A few collinear magnetic orders are tried wherever a moment survives, and the relaxation keeps the starting symmetry unless such an order lowers it. All this is at 0 K, for perfectly ordered crystals, without zero-point energy, spin–orbit coupling, a Hubbard U or long-range dispersion forces. VASP gives the energies, forces and stresses, and our own optimiser moves the atoms and the cell, with the stress corrected for the finite cutoff."}, "values": {"volume_Å3_per_atom": 30.76, "density_g_per_cm3": 4.19, "formation_energy_eV_per_atom": -0.867, "cohesive_energy_eV_per_atom": 3.12, "band_gap_eV": 1.93, "least_direct_gap_eV": 1.98, "magnetic_order": "none"}, "structure": {"origin_choice": 2, "cell": {"a": 8.29, "c": 19.695}, "sites": [["K", "4c", 0.25, 0.25, 0.0272], ["K", "4c", 0.25, 0.25, 0.3236], ["Zn", "4b", 0.75, 0.25, 0], ["Sn", "8e", 0.75, 0.25, 0.1613], ["Se", "8f", 0.087, 0.913, 0.25], ["Se", "16g", 0.0728, 0.5963, 0.0807]], "relaxed_in": "r²SCAN", "starting_structure": "a measured one from the Crystallography Open Database", "before_relaxation": {"space_group": "P4/ncc", "origin_choice": 2, "cell": {"a": 8.151, "c": 19.57}, "sites": [["K", "4c", 0.25, 0.25, 0.0252], ["K", "4c", 0.25, 0.25, 0.3234], ["Zn", "4b", 0.75, 0.25, 0], ["Sn", "8e", 0.75, 0.25, 0.1617], ["Se", "8f", 0.0853, 0.9147, 0.25], ["Se", "16g", 0.0711, 0.5924, 0.0815]]}}, "measured": ["Measured at an unlisted temperature: a = 8.151 Å and c = 19.570 Å (Zhou et al., Dalton Transactions, 2016; COD 7038846). The relaxed volume is 4.1% larger. In the measured cell, the relaxed fractional coordinates put every atom within 0.04 Å of its measured place."], "notes_on_the_results": {"notes": ["Relaxed K₂ZnSn₂Se₆: space group P4/ncc, 44 atoms in the primitive cell, 30.76 Å³ per atom, 4.19 g/cm³", "Neighbours: K1 has 8 Se (4 at 3.39 and 4 at 3.65 Å). K2 has 8 Se (4 at 3.43 and 4 at 3.51 Å). Zn has 4 Se at 2.51 Å [ZnSe₄ tetrahedron, angles 101 to 114°]. Sn has 4 Se (2 at 2.51 and 2 at 2.59 Å) [SnSe₄ tetrahedron, angles 95 to 118°]. Se1 has 2 Sn at 2.59 Å (85° apart) and 2 K at 3.43 Å. Se2 has 1 Sn at 2.51 Å, 1 Zn at 2.51 Å (Sn–Se–Zn 78°) and 3 K (1 at 3.39, 1 at 3.51 and 1 at 3.65 Å). The shortest Zn–Sn distance is 3.18 Å and Sn–Sn 3.49 Å.", "Formation energy: −0.867 eV per atom, from bcc K (space group Im-3m), hcp Zn (space group P6_3/mmc), grey Sn (space group Fd-3m) and trigonal Se (space group P3_121).", "Magnetism: no moments survive from a start with parallel spins.", "Band gap (r²SCAN): 1.93 eV, indirect, from a point near k = (0.25, 0.25, 0) to Γ. At their nearest, the two edges' k-points lie 0.27 Å⁻¹ apart. The least direct gap is 1.98 eV, at Γ. Here k is in the reciprocal axes of the conventional cell."]}, "run_times": {"this_calculation": ["The learned potential PET-MAD, first guess at the structure, which DFT may not use (44 atoms): 12 s on 4 vCPUs (Intel Xeon).", "VASP, r²SCAN single point, 2 runs (44 atoms): 12 min (9 k-points, spin-polarised, light settings) and 26 min (16 k-points) on 16 vCPUs.", "The learned potential PET-OMat, finite-difference Hessian to precondition DFT's relaxation (44 atoms): 9 s on 4 vCPUs (AMD EPYC).", "VASP, r²SCAN relaxation (44 atoms, 9 k-points, 3 steps): 20 min on 16 vCPUs (Intel Xeon).", "VASP, r²SCAN single point with band energies (44 atoms, 8 k-points, bands at 81 k-points): 2.8 h on 16 vCPUs (AMD EPYC).", "Together these used 60 vCPU-hours."]}}